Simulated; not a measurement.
{"formula": "ZrFeZn4", "space_group": "F-43m", "property": "plasma frequency and Fermi velocity", "method": {"name": "r²SCAN", "program": "The DFT code and BoltzTraP2 26.3.1", "known_error": "In our tests on 28 metals, its plasma frequencies missed the measured ones by 13% in the median and were mostly too high, most of all in the magnets Fe and FeSn, at 1.7 and 2.6 times the measured."}, "notes": ["BoltzTraP2 interpolated the bands from 396 irreducible k-points. The sums over the Fermi surface are at 300 K, without spin–orbit coupling, averaged over magnetic domains. The plasma frequency is Drude's, unscreened. All electrons are taken to have one mean free path λ, which isn't calculated. Correlations that make electrons heavier are left out.", "These are the figures of the magnetic order that is given, and can change much with that order.", "The remaining notes are on the crystal's structure and ground state.", "r²SCAN puts the magnetic metals Cr, Fe and Co too low in energy beside many of their compounds, so one that has been made can seem unstable, most of all where that element is among its competing phases.", "r²SCAN can give a metal moments that are too large, or that the real one lacks, and can choose the wrong order."], "caution": "The crystal's structure or ground state is in some doubt; see the notes after the results.", "structure": {"cell": {"a": 7.068}, "sites": [["Zr", "4a", 0, 0, 0], ["Fe", "4c", 0.25, 0.25, 0.25], ["Zn", "16e", 0.6245, 0.6245, 0.6245]], "relaxed_in": "r²SCAN", "starting_structure": "a calculated one from the Alexandria database"}, "values": {"plasma_frequency_eV": 1.59, "rms_fermi_velocity_1e5_m_per_s": 1.83, "resistivity_times_mean_free_path_1e-16_ohm_m2": 39.7}, "ground_state": {"method": "r²SCAN", "program": "dft", "energy_above_hull_meV_per_atom": 114, "magnetic_order": "antiferromagnetic"}, "notes_on_the_results": {"notes": ["On their own k-mesh, these sums have 0.43 states per eV and atom at the Fermi level.", "The remaining notes are on the crystal's structure and ground state.", "In its magnetic order, a distortion strains the crystal by up to 0.5%, which is averaged out in the structure that is given."]}, "run_times": {"this_property": ["r²SCAN single point with band energies, 5 runs (12 atoms, 500 k-points, spin-polarised): from 30 s (bands at 58 k-points) to 2.3 min (bands at 320 k-points) on 16 vCPUs (Intel Xeon), summing to 6.7 min.", "BoltzTraP2, band interpolation and Boltzmann transport, 3 runs (12 atoms, 10 bands): from 3 s (58 irreducible k-points) to 4 s (396 irreducible k-points) on 4 vCPUs (AMD EPYC), summing to 10 s.", "Together these used 1.8 vCPU-hours."]}}